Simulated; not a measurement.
{"formula": "Na2CuF4", "space_group": "P2_1/c", "property": "band gap and magnetic moments under pressure", "method": {"name": "r²SCAN, from cells of slightly less and more volume with the shape and atoms relaxed, at 0 K", "program": "dft", "known_error": "In our tests of r²SCAN on nine mostly stiff crystals without moments, the gap's dE/d ln V was on average 1.0 eV from the measured one and its dE/dP 7 meV per GPa, though a soft crystal's error per GPa can be many times that, and those tests say nothing of a magnet's slopes."}, "notes": ["The remaining notes are on the crystal's structure and ground state.", "r²SCAN can choose the wrong magnetic order, or give one to a crystal that really has none."], "caution": "The crystal's structure or ground state is in some doubt; see the notes after the results.", "structure": {"cell": {"a": 3.271, "b": 9.197, "c": 5.592, "beta": 92.47}, "sites": [["Na", "4e", 0.4847, 0.1825, 0.5828], ["Cu", "2a", 0, 0, 0], ["F", "4e", 0.0103, 0.6918, 0.6254], ["F", "4e", 0.4243, 0.0503, 0.2354]], "relaxed_in": "r²SCAN", "starting_structure": "a measured one from the Crystallography Open Database"}, "values": {"gap_slope_with_pressure_meV_per_GPa": -44.5, "gap_slope_with_log_volume_eV": 2.34, "least_direct_gap_slope_with_log_volume_eV": 2.34, "log_moment_slope_with_log_volume": 0.07, "hydrostatic_bulk_modulus_GPa": 52.7}, "measured": ["The measured bulk modulus is 46.1 GPa, fitted to this phase and a high-pressure one together, by neutron diffraction under pressure, on a powder (Hiley et al., arXiv:2504.01120, 2025).", "A bulk modulus that is fitted to volumes under pressure depends on how fast the fit lets it rise with pressure, and can be off by several per cent. At room temperature it also tends to lie below its value at 0 K.", "Measured: bulk modulus 46.1 GPa (neutron powder diffraction to 5 GPa)."], "ground_state": {"method": "r²SCAN", "program": "dft", "energy_above_hull_meV_per_atom": 0, "band_gap_eV": 1.72, "magnetic_order": "ferromagnetic", "kind_of_order_is_decided_in_this_method": false}, "notes_on_the_results": {"notes": ["With 2% less and more volume (steps of 0.02 in ln V), and the shape and atoms relaxed, in the same magnetic order, the pressure changes by +1.11 and −0.99 GPa, which is a bulk modulus of 52.7 GPa. Each 1% of volume changes a by 0.37%, b by 0.34% and c by 0.30%, and the angles too.", "The r²SCAN gap changes by −47 meV when squeezed and by +47 meV when stretched, so dE/d ln V is 2.34 eV and dE/dP is −44.5 meV per GPa.", "The gap stays direct, so the least direct gap has nearly the same slope.", "The integral of the spin density's size, which is 0.16 μB per atom, changes by −0.13% when squeezed and by +0.13% when stretched, so d ln m/d ln V is 0.07. The net moment doesn't change.", "The remaining notes are on the crystal's structure and ground state.", "Learned potentials relaxed some other structures of this formula and put them higher, and DFT didn't calculate them, so one may still be lower.", "The magnetic order is undecided, since the lowest states are too close to rank with confidence.", "The gap depends on the order: in r²SCAN and on the same k-points, another state, with opposed spins and no net moment, has a gap that is 0.11 eV wider.", "Without a U, the gap in r²SCAN of a compound with moments on an open d shell can be several times too narrow."]}, "run_times": {"this_property": ["r²SCAN relaxation in a fixed cell, 7 runs (14 atoms, 240 k-points, spin-polarised): from 16 s (1 step) to 29 s (4 steps) on 16 vCPUs (AMD EPYC), summing to 2.7 min.", "r²SCAN single point with band energies, 3 runs (14 atoms, 240 k-points, spin-polarised): from 12 s (bands at 58 k-points) to 16 s (bands at 78 k-points) on 16 vCPUs (AMD EPYC), summing to 43 s.", "Together these used 55 vCPU-minutes."]}}